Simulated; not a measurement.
{"formula": "Tl2MoO4", "space_group": "C2", "property": "electric field gradients and quadrupole couplings", "method": {"name": "r²SCAN", "program": "dft", "known_error": "In our tests on 74 crystals, 83 quadrupole couplings of various elements lay typically 10% from the measured ones, and within 25% four times in five, though small ones can be far off."}, "notes": ["The gradients are for atoms at rest. Vzz is the tensor's principal value of largest size. A coupling is the size of eQVzz/h, for the isotope's tabulated quadrupole moment Q (Stone, IAEA, INDC(NDS)-0833, 2021). A site's number counts its element's sites in the structure's order.", "Spin–orbit coupling is left out, which can move the gradients at and beside Tl. In our tests it moved some heavy elements' by next to nothing, and Bi's in Bi₂Se₃ by over half.", "We haven't compared a gradient at Tl1, Tl2 and Tl3 with measurement, so the known error doesn't cover it.", "The remaining notes are on the crystal's structure and ground state.", "In a wide-gap oxide of Ti, V, Nb, Ta, Mo or W, the gap in r²SCAN is typically 0 to 15% below the measured edge of absorption, by our tests.", "With spin–orbit coupling a gap in r²SCAN is usually too narrow, so it needn't be nearer the real one than the gap without."], "caution": "Some of these results are doubtful; see the notes after them.", "structure": {"cell": {"a": 10.454, "b": 6.498, "c": 8.046, "beta": 91.41}, "sites": [["Tl", "2a", 0, 0, 0], ["Tl", "2b", 0, 0.0422, 0.5], ["Tl", "4c", 0.164, 0.4974, 0.8183], ["Mo", "4c", 0.1609, 0.5194, 0.3075], ["O", "4c", 0.0506, 0.7259, 0.3024], ["O", "4c", 0.0841, 0.3151, 0.1973], ["O", "4c", 0.1981, 0.4369, 0.5125], ["O", "4c", 0.1973, 0.0928, 0.7943]], "relaxed_in": "r²SCAN", "starting_structure": "a calculated one from the Materials Project"}, "values": {"sites": {"Tl1": {"Vzz_1e21_V_per_m2": 5.93, "asymmetry": 0.95}, "Tl2": {"Vzz_1e21_V_per_m2": 9.21, "asymmetry": 0.58}, "Tl3": {"Vzz_1e21_V_per_m2": -10.5, "asymmetry": 0.8}, "Mo": {"Vzz_1e21_V_per_m2": 3.75, "asymmetry": 0.5, "isotope": "95Mo", "quadrupole_coupling_size_MHz": 2.0, "highest_NQR_line_MHz": 0.573}, "O1": {"Vzz_1e21_V_per_m2": 1.24, "asymmetry": 0.77, "Vzz_axis": "towards a neighbouring Mo", "isotope": "17O", "quadrupole_coupling_size_MHz": 0.77, "highest_NQR_line_MHz": 0.212}, "O2": {"Vzz_1e21_V_per_m2": 1.7, "asymmetry": 0.79, "Vzz_axis": "towards a neighbouring Mo", "isotope": "17O", "quadrupole_coupling_size_MHz": 1.05, "highest_NQR_line_MHz": 0.289}, "O3": {"Vzz_1e21_V_per_m2": 2.02, "asymmetry": 0.17, "Vzz_axis": "at 16° to its shortest bond (to Mo)", "isotope": "17O", "quadrupole_coupling_size_MHz": 1.25, "highest_NQR_line_MHz": 0.374}, "O4": {"Vzz_1e21_V_per_m2": 1.61, "asymmetry": 0.9, "Vzz_axis": "towards a neighbouring Mo", "isotope": "17O", "quadrupole_coupling_size_MHz": 0.999, "highest_NQR_line_MHz": 0.268}}}, "ground_state": {"method": "r²SCAN", "program": "dft", "energy_above_hull_meV_per_atom": 0, "magnetic_order": "none"}, "notes_on_the_results": {"notes": ["By Löwdin's projections, O2's p orbital along the axis of Vzz holds 1.54 electrons, and the two across it 1.63 each on average; O3's p orbital along the axis of Vzz holds 1.53 electrons, and the two across it 1.64 each on average; O4's p orbital along the axis of Vzz holds 1.54 electrons, and the two across it 1.63 each on average. These counts move charge from anions to cations, so they compare only between sites with like neighbours, and to about 0.03 electron. In our tests an imbalance of under 0.2 electron followed the gradient poorly.", "Where the asymmetry is near 1, Vzz's sign and axis say little."]}, "run_times": {"this_property": ["r²SCAN single point with electric field gradients (14 atoms, 144 k-points): 36 s on 4 vCPUs (AMD EPYC).", "r²SCAN single point (14 atoms, 144 k-points): 49 s on 4 vCPUs (AMD EPYC).", "Together these used 5.7 vCPU-minutes."]}}